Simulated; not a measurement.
{"material": "Sn(100) on PbWO₄(101) (scheelite structure)", "family": "metal films on oxides and halides", "design": {"metal": "Sn(100)", "substrate": "PbWO4(101)"}, "interface": "Sn(100) on PbWO₄(101) (scheelite structure)", "metal_structure": "β-tin", "model": "A clean film on a clean face, at 0 K. It is strained to a common cell with at least six of its atoms to a layer, and never to a smaller one or a multiple of that, even where the two lattices match, so it usually meets the face at many different sites. The work of adhesion is the work to part them, or twice the metal's surface energy if that is less. The contact angle follows from it by the Young–Dupré equation.", "method": "r²SCAN+rVV10 with PAW at 450 eV, in the DFT code. The learned potential PET-MAD searched for the face's reconstruction and the film's placing, and DFT relaxed the lowest that it found, with the ceramic's lower half held and the film's outer layers rigid. There is no dipole correction. Each material's crystal and surface energy, and an insulator's band edges, were calculated once beforehand, and aren't among this design's timed runs.", "check_against_measurements": {"summary": "The work of adhesion was compared with published wetting, mostly read at second hand (Harding 1970, Ogino 1973, Li 1992, Gladkikh 2015, and others). Nearly all is of liquid drops, whose works were divided by 0.78, the median ratio of the liquids' measured tensions to the calculated surface energies. On 46 pairs, changes were 0.73 J/m² off, against 0.84 for predicting none, but changes of substrate alone were no better than predicting none, and Fe, Co and Ni on silica came out about 1 J/m² too low. So the least change is supported only for a change of metal. A single contact angle, fitted to all pairs, does better, at 0.60. Pairs that reacted in the laboratory were left out, though some are allowed here, such as Ti on MgO. The angle was not scored, and the height and the barrier are unchecked. Three pairs that were found later, on Y₂O₃ and BaTiO₃, were missed by 0.4 to 0.6 J/m², and leave those figures nearly as they are. Only 16 of the listed crystals were compared, so the rest are unchecked, as are films of Sb, Bi and compounds.", "properties": {"work of adhesion": {"bar": "missed, with an error in a change of 0.73 J/m² where at most 0.45 was allowed, and 73% of signs right where 80% were needed", "least_change_taken_as_resolved": "0.8 J/m²"}}, "failed": {"a work of adhesion's change between two substrates": "an error in a change of 0.68 J/m², against a bar of 0.45 and 0.60 for predicting no change"}}, "warnings": ["There is no Hubbard U, and no spin unless the metal is a magnet, so electrons that pass to the oxide's cations are poorly described.", "There is no spin–orbit coupling, which weakens the bonds of metallic bismuth, and lowers the conduction edge of a compound of lead or bismuth."], "work_of_adhesion_J_per_m2": 0.39, "work_to_part_J_per_m2": 0.39, "work_to_part_before_sides_relax_J_per_m2": 0.48, "work_to_part_by_PET_MAD_J_per_m2": 0.13, "given_back_as_sides_relax_J_per_m2": {"film": 0.03, "ceramic": 0.05}, "contact_angle_degrees": 110, "metal_surface_energy_J_per_m2": 0.59, "ceramic_surface_energy_mean_of_both_faces_J_per_m2": 0.5, "first_layer_above_highest_ceramic_atom_angstrom": 2.57, "first_layer_to_nearest_ceramic_atom": {"Sn–Pb": {"least_angstrom": 3.34, "mean_angstrom": 3.72, "film_atoms": 16, "film_atoms_near_the_least": 7, "near_means_within_angstrom": 0.35}, "Sn–O": {"least_angstrom": 2.36, "mean_angstrom": 3.5, "film_atoms": 16, "film_atoms_near_the_least": 2, "near_means_within_angstrom": 0.35}, "Sn–W": {"least_angstrom": 3.85, "mean_angstrom": 4.58, "film_atoms": 16, "film_atoms_near_the_least": 2, "near_means_within_angstrom": 0.35}}, "in_the_top_angstrom_of_a_cell_of_the_bare_face": "3 O and 1 Pb", "area_angstrom2": 143.1, "film_principal_strains": [0.0137, -0.047], "angle_as_laid_between_film_shortest_in_plane_bond_and_face_shortest_repeat_degrees": 45.1, "k_mesh": [3, 2, 1], "electron_barrier_with_HSE06_edges_eV": 1.86, "ceramic_HSE06_gap_on_its_mesh_eV": 4.36, "barrier_range_over_the_middle_atoms_eV": 0.23, "barrier_definition": "The bulk's HSE06 conduction edge, lined up on the electrostatic potential at the slab's middle atoms, less the slab's r²SCAN+rVV10 Fermi level. The range is the span of those atoms' line-ups. That span is between single sites of a thin, relaxed slab, and isn't the mean's error. In 173 test designs the innermost atoms alone moved the mean by at most about 0.25 eV.", "bulk_HSE06_and_r2SCAN_edges_seconds_on_16_CPUs": 376, "crystals": ["PbWO₄ is indexed in I41/a, with a = 5.452 Å, c = 11.933 Å, as DFT relaxed it. It started from the Crystallography Open Database's entry 9009813, which PET-MAD relaxed first."], "structure_relaxed_by_PET_MAD": {"cell_angstrom": [[-4.185, -10.07, 0.0], [12.115, -5.035, 0.0], [0.0, 0.0, 31.554]], "elements": ["Pb", "Pb", "Pb", "Pb", "O", "O", "O", "O", "O", "O", "O", "O", "O", "O", "O", "O", "W", "W", "W", "W", "O", "O", "O", "O", "O", "O", "O", "O", "W", "W", "W", "W", "O", "O", "O", "O", "O", "O", "O", "O", "O", "O", "O", "O", "Pb", "Pb", "Pb", "Pb", "Pb", "Pb", "Pb", "Pb", "O", "O", "O", "O", "O", "O", "O", "O", "O", "O", "O", "O", "W", "W", "W", "W", "O", "O", "O", "O", "O", "O", "O", "O", "W", "W", "W", "W", "O", "O", "O", "O", "O", "O", "O", "O", "O", "O", "O", "O", "Pb", "Pb", "Pb", "Pb", "Sn", "Sn", "Sn", "Sn", "Sn", "Sn", "Sn", "Sn", "Sn", "Sn", "Sn", "Sn", "Sn", "Sn", "Sn", "Sn", "Sn", "Sn", "Sn", "Sn", "Sn", "Sn", "Sn", "Sn", "Sn", "Sn", "Sn", "Sn", "Sn", "Sn", "Sn", "Sn", "Sn", "Sn", "Sn", "Sn", "Sn", "Sn", "Sn", "Sn", "Sn", "Sn", "Sn", "Sn", "Sn", "Sn", "Sn", "Sn", "Sn", "Sn", "Sn", "Sn", "Sn", "Sn", "Sn", "Sn", "Sn", "Sn", "Sn", "Sn", "Sn", "Sn", "Sn", "Sn"], "positions_angstrom": [[-1.475, -5.43, 5.634], [0.618, -0.395, 5.634], [5.629, -5.43, 5.634], [3.536, -10.464, 5.634], [3.133, -6.171, 5.5], [1.04, -11.206, 5.5], [10.236, -6.171, 5.5], [8.144, -11.206, 5.5], [0.403, -6.939, 6.036], [2.495, -1.904, 6.036], [7.506, -6.939, 6.036], [5.414, -11.974, 6.036], [-1.52, -9.177, 6.412], [0.573, -4.142, 6.412], [5.584, -9.177, 6.412], [7.676, -4.142, 6.412], [2.061, -6.912, 6.676], [4.153, -1.877, 6.676], [9.164, -6.912, 6.676], [7.072, -11.947, 6.676], [2.637, -8.626, 6.914], [4.729, -3.591, 6.914], [9.741, -8.626, 6.914], [7.648, -13.661, 6.914], [-2.034, -6.584, 7.589], [0.058, -1.549, 7.589], [5.069, -6.584, 7.589], [2.977, -11.619, 7.589], [-1.454, -8.277, 7.921], [0.639, -3.242, 7.921], [5.65, -8.277, 7.921], [7.742, -3.242, 7.921], [2.173, -6.034, 8.24], [0.08, -11.069, 8.24], [9.276, -6.034, 8.24], [7.184, -11.069, 8.24], [0.174, -8.171, 8.644], [2.266, -3.136, 8.644], [7.277, -8.171, 8.644], [5.185, -13.206, 8.644], [-2.475, -9.197, 9.067], [-0.382, -4.162, 9.067], [4.629, -9.197, 9.067], [6.721, -4.162, 9.067], [2.092, -9.726, 9.182], [4.185, -4.692, 9.182], [9.196, -9.726, 9.182], [11.288, -4.692, 9.182], [0.719, -6.173, 10.386], [2.811, -1.137, 10.383], [7.815, -6.151, 10.364], [5.72, -11.189, 10.365], [-1.836, -6.811, 10.558], [0.256, -1.782, 10.559], [5.234, -6.771, 10.513], [3.136, -11.81, 10.521], [2.573, -7.765, 10.955], [4.663, -2.735, 10.954], [9.696, -7.811, 10.959], [7.605, -12.841, 10.959], [0.596, -9.946, 11.524], [2.687, -4.906, 11.525], [7.707, -9.944, 11.376], [9.798, -4.908, 11.38], [-2.886, -7.686, 11.693], [-0.794, -2.658, 11.692], [4.21, -7.642, 11.678], [2.113, -12.681, 11.686], [-2.268, -9.347, 12.068], [-0.173, -4.317, 12.072], [4.82, -9.317, 12.002], [6.921, -4.283, 12.004], [0.14, -7.377, 12.757], [2.257, -2.325, 12.748], [7.232, -7.331, 12.656], [5.135, -12.364, 12.658], [0.74, -9.036, 13.046], [2.861, -3.981, 13.036], [7.791, -9.032, 12.917], [5.691, -14.064, 12.921], [4.294, -6.712, 13.182], [2.202, -11.747, 13.188], [11.368, -6.76, 13.204], [9.278, -11.792, 13.207], [2.408, -8.918, 13.596], [4.539, -3.873, 13.562], [9.442, -8.977, 13.594], [7.341, -14.008, 13.599], [-0.224, -9.74, 14.427], [1.92, -4.661, 14.442], [6.742, -9.77, 14.122], [8.828, -4.734, 14.127], [-0.983, -5.508, 13.988], [-3.083, -10.538, 13.981], [6.354, -5.524, 13.956], [4.252, -10.553, 13.949], [3.472, -14.179, 17.214], [-5.169, -13.596, 17.13], [-2.597, -11.72, 17.262], [0.818, -16.161, 17.196], [4.384, -20.486, 17.162], [-1.686, -18.004, 17.166], [6.007, -12.355, 17.134], [-0.069, -9.862, 16.593], [0.649, -12.905, 17.063], [4.118, -17.189, 17.14], [6.711, -15.387, 17.174], [-2.003, -14.716, 16.604], [1.61, -19.157, 17.201], [-4.443, -16.686, 17.283], [-1.047, -21.004, 17.246], [-7.065, -18.448, 17.093], [2.921, -11.116, 20.18], [6.446, -15.505, 20.147], [-3.11, -8.563, 20.074], [0.356, -12.996, 20.038], [3.882, -17.398, 20.111], [-2.167, -14.866, 20.193], [1.291, -19.277, 20.166], [-4.758, -16.767, 20.186], [3.725, -14.058, 20.17], [-4.873, -13.43, 20.096], [-2.302, -11.495, 20.162], [1.169, -15.94, 20.15], [4.653, -20.342, 20.137], [-1.413, -17.814, 20.119], [2.089, -22.232, 20.107], [-3.956, -19.72, 20.194], [3.242, -14.386, 23.121], [-5.376, -13.757, 23.121], [-2.815, -11.869, 23.121], [0.682, -16.274, 23.121], [4.178, -20.68, 23.121], [-1.879, -18.162, 23.121], [5.803, -12.498, 23.121], [-0.255, -9.981, 23.121], [0.853, -12.656, 23.121], [4.35, -17.061, 23.121], [6.911, -15.173, 23.121], [-1.707, -14.544, 23.121], [1.79, -18.949, 23.121], [-4.268, -16.432, 23.121], [-0.771, -20.837, 23.121], [-6.828, -18.32, 23.121], [2.774, -11.239, 26.054], [6.271, -15.645, 26.054], [-3.284, -8.722, 26.054], [0.213, -13.128, 26.054], [3.71, -17.533, 26.054], [-2.347, -15.016, 26.054], [1.15, -19.421, 26.054], [-4.908, -16.904, 26.054], [3.882, -13.914, 26.054], [-4.736, -13.285, 26.054], [-2.175, -11.397, 26.054], [1.322, -15.802, 26.054], [4.818, -20.208, 26.054], [-1.239, -17.69, 26.054], [2.258, -22.096, 26.054], [-3.8, -19.578, 26.054]]}, "structure_relaxed_by_DFT": {"cell_angstrom": [[-4.185, -10.07, 0.0], [12.115, -5.035, 0.0], [0.0, 0.0, 31.554]], "elements": ["Pb", "Pb", "Pb", "Pb", "O", "O", "O", "O", "O", "O", "O", "O", "O", "O", "O", "O", "W", "W", "W", "W", "O", "O", "O", "O", "O", "O", "O", "O", "W", "W", "W", "W", "O", "O", "O", "O", "O", "O", "O", "O", "O", "O", "O", "O", "Pb", "Pb", "Pb", "Pb", "Pb", "Pb", "Pb", "Pb", "O", "O", "O", "O", "O", "O", "O", "O", "O", "O", "O", "O", "W", "W", "W", "W", "O", "O", "O", "O", "O", "O", "O", "O", "W", "W", "W", "W", "O", "O", "O", "O", "O", "O", "O", "O", "O", "O", "O", "O", "Pb", "Pb", "Pb", "Pb", "Sn", "Sn", "Sn", "Sn", "Sn", "Sn", "Sn", "Sn", "Sn", "Sn", "Sn", "Sn", "Sn", "Sn", "Sn", "Sn", "Sn", "Sn", "Sn", "Sn", "Sn", "Sn", "Sn", "Sn", "Sn", "Sn", "Sn", "Sn", "Sn", "Sn", "Sn", "Sn", "Sn", "Sn", "Sn", "Sn", "Sn", "Sn", "Sn", "Sn", "Sn", "Sn", "Sn", "Sn", "Sn", "Sn", "Sn", "Sn", "Sn", "Sn", "Sn", "Sn", "Sn", "Sn", "Sn", "Sn", "Sn", "Sn", "Sn", "Sn", "Sn", "Sn", "Sn", "Sn"], "positions_angstrom": [[-1.475, -5.43, 5.634], [0.618, -0.395, 5.634], [5.629, -5.43, 5.634], [3.536, -10.464, 5.634], [3.133, -6.171, 5.5], [1.04, -11.206, 5.5], [10.236, -6.171, 5.5], [8.144, -11.206, 5.5], [0.403, -6.939, 6.036], [2.495, -1.904, 6.036], [7.506, -6.939, 6.036], [5.414, -11.974, 6.036], [-1.52, -9.177, 6.412], [0.573, -4.142, 6.412], [5.584, -9.177, 6.412], [7.676, -4.142, 6.412], [2.061, -6.912, 6.676], [4.153, -1.877, 6.676], [9.164, -6.912, 6.676], [7.072, -11.947, 6.676], [2.637, -8.626, 6.914], [4.729, -3.591, 6.914], [9.741, -8.626, 6.914], [7.648, -13.661, 6.914], [-2.034, -6.584, 7.589], [0.058, -1.549, 7.589], [5.069, -6.584, 7.589], [2.977, -11.619, 7.589], [-1.454, -8.277, 7.921], [0.639, -3.242, 7.921], [5.65, -8.277, 7.921], [7.742, -3.242, 7.921], [2.173, -6.034, 8.24], [0.08, -11.069, 8.24], [9.276, -6.034, 8.24], [7.184, -11.069, 8.24], [0.174, -8.171, 8.644], [2.266, -3.136, 8.644], [7.277, -8.171, 8.644], [5.185, -13.206, 8.644], [-2.475, -9.197, 9.067], [-0.382, -4.162, 9.067], [4.629, -9.197, 9.067], [6.721, -4.162, 9.067], [2.092, -9.726, 9.182], [4.185, -4.692, 9.182], [9.196, -9.726, 9.182], [11.288, -4.692, 9.182], [0.718, -6.165, 10.43], [2.812, -1.13, 10.424], [7.815, -6.161, 10.383], [5.723, -11.194, 10.377], [-1.85, -6.783, 10.517], [0.248, -1.754, 10.514], [5.234, -6.766, 10.489], [3.143, -11.799, 10.486], [2.581, -7.785, 10.932], [4.675, -2.751, 10.919], [9.696, -7.807, 10.919], [7.602, -12.839, 10.912], [0.622, -9.964, 11.445], [2.704, -4.936, 11.446], [7.722, -9.955, 11.325], [9.818, -4.916, 11.306], [-2.887, -7.669, 11.659], [-0.79, -2.638, 11.658], [4.218, -7.651, 11.655], [2.126, -12.689, 11.648], [-2.22, -9.316, 12.014], [-0.136, -4.288, 12.022], [4.854, -9.318, 11.964], [6.955, -4.28, 11.955], [0.171, -7.368, 12.692], [2.273, -2.331, 12.678], [7.23, -7.359, 12.619], [5.147, -12.39, 12.613], [0.759, -9.042, 12.974], [2.855, -4.005, 12.969], [7.821, -9.048, 12.875], [5.745, -14.081, 12.856], [4.295, -6.732, 13.161], [2.204, -11.77, 13.157], [11.364, -6.731, 13.154], [9.271, -11.763, 13.158], [2.428, -8.938, 13.545], [4.532, -3.903, 13.521], [9.481, -8.961, 13.515], [7.412, -13.995, 13.483], [-0.224, -9.754, 14.3], [1.879, -4.692, 14.312], [6.793, -9.81, 14.079], [8.914, -4.782, 14.061], [-0.908, -5.495, 13.993], [-2.986, -10.522, 13.98], [6.365, -5.522, 13.957], [4.268, -10.564, 13.94], [3.603, -14.141, 16.997], [-5.193, -13.511, 16.823], [-2.523, -11.739, 17.054], [0.795, -16.154, 16.987], [4.48, -20.425, 17.037], [-1.585, -18.015, 16.882], [6.026, -12.292, 16.735], [-0.095, -9.871, 16.654], [0.654, -13.004, 16.711], [4.015, -17.222, 16.74], [6.674, -15.454, 17.034], [-2.11, -14.753, 16.675], [1.617, -19.27, 17.041], [-4.42, -16.828, 17.034], [-1.179, -21.035, 17.084], [-7.207, -18.429, 16.69], [3.036, -11.038, 19.982], [6.514, -15.45, 19.968], [-3.004, -8.498, 19.698], [0.447, -12.946, 19.725], [3.991, -17.306, 19.745], [-2.067, -14.804, 19.895], [1.354, -19.227, 19.966], [-4.671, -16.719, 19.938], [3.566, -14.122, 19.938], [-4.984, -13.567, 19.8], [-2.463, -11.586, 19.952], [1.069, -16.089, 19.916], [4.528, -20.407, 19.966], [-1.58, -17.9, 19.849], [1.985, -22.368, 19.746], [-4.068, -19.861, 19.892], [3.233, -14.403, 22.9], [-5.385, -13.774, 22.9], [-2.825, -11.886, 22.9], [0.672, -16.291, 22.9], [4.169, -20.697, 22.9], [-1.888, -18.179, 22.9], [5.793, -12.515, 22.9], [-0.264, -9.998, 22.9], [0.844, -12.672, 22.9], [4.341, -17.078, 22.9], [6.901, -15.19, 22.9], [-1.716, -14.56, 22.9], [1.78, -18.966, 22.9], [-4.277, -16.448, 22.9], [-0.78, -20.854, 22.9], [-6.838, -18.336, 22.9], [2.764, -11.256, 25.833], [6.261, -15.662, 25.833], [-3.293, -8.739, 25.833], [0.204, -13.144, 25.833], [3.701, -17.55, 25.833], [-2.357, -15.032, 25.833], [1.14, -19.438, 25.833], [-4.917, -16.92, 25.833], [3.873, -13.931, 25.833], [-4.745, -13.302, 25.833], [-2.185, -11.414, 25.833], [1.312, -15.819, 25.833], [4.809, -20.225, 25.833], [-1.248, -17.707, 25.833], [2.248, -22.113, 25.833], [-3.809, -19.595, 25.833]]}, "notes_on_the_results": {"warnings": ["The ceramic's top, from which the height is taken, is at its highest O, and 0.24 Å above the bare face's. Of the atoms in its outer 1 Å, 2 of 12 O have risen by 0.23 to 0.24 Å. The rest have kept their heights within 0.1 Å."]}, "run_times": ["search of a film's placings with PET-MAD (160 atoms): 236 s on 16 vCPUs (AMD EPYC).", "r²SCAN+rVV10 relaxation of a slab, 5 runs (64 to 160 atoms): 117 to 684 s each on 16 vCPUs (AMD EPYC, Intel Xeon).", "r²SCAN+rVV10 levels of a slab (160 atoms): 157 s on 16 vCPUs (Intel Xeon)."]}